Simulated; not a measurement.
{"formula": "Ba2Cu3F10", "space_group": "C2/m", "property": "relaxed structure and formation energy", "method": {"name": "r²SCAN", "program": "dft", "known_error": "On oxides and halides in our tests, it missed measured formation enthalpies by 0.07 eV per atom and volumes by 1% on average. Its competing phases and elements may have used any of our builds. Put on one zero, their energies agreed within 0.13 meV per atom in nine of ten, but about one magnetic run in fifty ended in another state."}, "notes": ["A learned potential took the relaxation's first steps, and DFT finished it. No distortion of lower symmetry was looked for, except any that an order of spins or orbitals brings, so the crystal may be unstable against one.", "The hull is built from a list of measured and predicted phases of these elements, in the same method. Most of those were relaxed by a learned potential and then loosely by DFT, which in a few left the potential's cell as it was.", "In our tests the cohesive energies of 22 transition metals missed by 0.4 eV per atom on average, and a compound carries its elements' errors in proportion.", "A label such as Ba1 counts that element's sites, in the structure's order.", "The formation energy is relative to bcc Ba, fcc Cu and F₂ molecules.", "Our list of phases has no other structure of this formula, so none was compared.", "r²SCAN can choose the wrong magnetic order, or give one to a crystal that really has none."], "caution": "Some of these results are doubtful; see the notes after them.", "structure": {"cell": {"a": 18.063, "b": 6.003, "c": 8.037, "beta": 110.85}, "sites": [["Ba", "4i", 0.1143, 0, 0.7315], ["Ba", "4i", 0.2113, 0, 0.3045], ["Cu", "4g", 0, 0.2438, 0], ["Cu", "4i", 0.3241, 0, 0.9821], ["Cu", "4i", 0.425, 0, 0.5401], ["F", "4e", 0.25, 0.25, 0], ["F", "4h", 0, 0.2826, 0.5], ["F", "4i", 0.0214, 0, 0.1975], ["F", "4i", 0.2702, 0, 0.7328], ["F", "4i", 0.364, 0, 0.2323], ["F", "4i", 0.4784, 0, 0.8166], ["F", "8j", 0.1081, 0.2285, 0.0271], ["F", "8j", 0.1524, 0.269, 0.4912]], "relaxed_in": "r²SCAN", "before_relaxation": {"source": "a calculated one from the Alexandria database", "space_group": "C2/m", "cell": {"a": 18.784, "b": 5.997, "c": 8.089, "beta": 111.19}, "sites": [["Ba", "4i", 0.1141, 0, 0.7241], ["Ba", "4i", 0.2155, 0, 0.307], ["Cu", "4g", 0, 0.2474, 0], ["Cu", "4i", 0.3214, 0, 0.9827], ["Cu", "4i", 0.4242, 0, 0.5427], ["F", "4e", 0.25, 0.25, 0], ["F", "4h", 0, 0.2794, 0.5], ["F", "4i", 0.0174, 0, 0.1811], ["F", "4i", 0.2642, 0, 0.7262], ["F", "4i", 0.3623, 0, 0.244], ["F", "4i", 0.478, 0, 0.8201], ["F", "8j", 0.1118, 0.2381, 0.0265], ["F", "8j", 0.1515, 0.2609, 0.4819]]}}, "values": {"formation_energy_eV_per_atom": -2.779, "energy_above_hull_meV_per_atom": 22, "cohesive_energy_eV_per_atom": 4.42, "band_gap_eV": 0.11, "gap_is_direct": false, "least_direct_gap_eV": 0.16, "density_g_per_cm3": 5.34, "volume_Å3_per_atom": 13.57, "magnetic_order": "ferromagnetic", "kind_of_order_is_decided_in_this_method": false, "net_moment_μB_per_formula_unit": 3.0, "dimensions_of_bonding": 3, "is_polar": false, "nearest_neighbours_Å": {"Cu–F": 1.88, "Ba–F": 2.67}, "neighbours": {"Ba1": "12 F at 2.71 to 3.03 Å [BaF₁₂ cuboctahedron]", "Ba2": "13 F at 2.67 to 3.23 Å", "Cu1 and Cu2": "6 F at 1.88 to 2.09 Å [CuF₆ octahedron, uneven bonds, angles 80 to 105°]", "Cu3": "6 F at 1.92 to 2.32 Å [CuF₆ octahedron, uneven bonds, angles 79 to 100°]", "F1": "2 Cu at 2.05 Å (180° apart) and 4 Ba (2 at 3.03 and 2 at 3.15 Å)", "F2": "2 Cu at 1.99 Å (98° apart) and 2 Ba at 2.81 Å", "F3": "2 Cu at 2.09 Å (89° apart) and 2 Ba at 2.71 and 3.23 Å", "F4": "1 Cu at 1.89 Å and 4 Ba (1 at 2.81, 2 at 3.05 and 1 at 3.22 Å)", "F5": "2 Cu at 1.88 and 2.32 Å (175° apart) and 3 Ba (1 at 3.01 and 2 at 3.03 Å)", "F6": "3 Cu (2 at 2.07 and 1 at 2.08 Å)", "F7": "2 Cu at 1.89 and 2.05 Å (124° apart) and 2 Ba at 2.71 and 2.78 Å", "F8": "1 Cu at 1.92 Å and 3 Ba (1 at 2.67, 1 at 2.78 and 1 at 2.79 Å)"}, "shortest_distances_of_other_pairs_Å": {"Cu–Cu": 2.93, "Ba–Cu": 3.6}, "lowest_mixture_of_other_formulas": [{"formula": "Ba6Cu11F34", "space_group": "P-1", "share_of_atoms": 0.85, "formation_energy_eV_per_atom": -2.689, "structure_is_from": "the Materials Project"}, {"formula": "Ba2CuF6", "space_group": "Cmce", "share_of_atoms": 0.15, "formation_energy_eV_per_atom": -3.434, "structure_is_from": "the Materials Project"}], "energy_above_that_mixture_meV_per_atom": 22}, "notes_on_the_results": {"notes": ["Another state ties with parallel spins, which are shown by convention.", "Through its 12 F, Ba1 shares faces with 4 Ba and 5 Cu, edges with 1 Ba and 2 Cu, and corners with 5 Ba and 2 Cu. Through its 13 F, Ba2 shares faces with 6 Ba and 4 Cu, edges with 2 Cu, and corners with 5 Ba and 3 Cu. Through its 6 F, Cu1 shares edges with 4 Ba and 2 Cu, and corners with 4 Cu (Cu–F–Cu 124 to 131°). Through its 6 F, Cu2 shares faces with 6 Ba, and corners with 1 Ba and 5 Cu (Cu–F–Cu 124 to 180°). Through its 6 F, Cu3 shares faces with 3 Ba, an edge with 1 Cu, and corners with 4 Ba and 3 Cu (Cu–F–Cu 131 to 175°).", "The magnetic order is undecided, since the lowest states are too close to rank with confidence.", "The band gap is indirect, from the zone-boundary point k = (1, 0, 0) to the zone-boundary point k = (0.5, 0.5, 0). Both edges of the gap belong to the minority spin. The least direct gap within one spin lies at the zone-boundary point k = (1, 0, 0). Here k is in the reciprocal axes of the conventional cell.", "Without a U, the gap in r²SCAN of a compound with moments on an open d shell can be several times too narrow."]}, "run_times": {"relaxation_and_ground_state": ["The learned potential PET-MAD, first guess at the structure, which DFT may not use (30 atoms): 13 s on 4 vCPUs (AMD EPYC).", "r²SCAN single point, 55 runs: from 8 s (30 atoms, 48 k-points, light settings) to 2.0 min (120 atoms, 18 k-points, spin-polarised, light settings) on 16 vCPUs, summing to 33 min.", "r²SCAN relaxation (30 atoms, 120 k-points, spin-polarised, 9 steps): 70 s on 16 vCPUs (AMD EPYC).", "r²SCAN single point with band energies, 3 runs (30 atoms, 128 k-points, spin-polarised): from 46 s (bands at 17 k-points) to 82 s (bands at 125 k-points) on 16 vCPUs (AMD EPYC), summing to 3.1 min.", "Together these used 10 vCPU-hours."]}}